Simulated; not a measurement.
{"formula": "Ca2MgIrO6", "space_group": "C2/m", "property": "refractive index and optical absorption", "method": {"name": "r²SCAN by independent particles, moved to HSE06's gap, without excitons, local fields, phonons or spin–orbit coupling", "program": "dft", "known_error": "We have no test on magnets, and in our tests on 54 other crystals with direct gaps over 1.2 eV, it missed the refractive index measured below the gap by 3% on average."}, "notes": ["Spin–orbit coupling, which is left out, may change the gap and this spectrum.", "The onsets share the error of HSE06's gap. In our one test on a magnet of a 4d or 5d metal HSE06's gap was about 2 eV wider than the measured one, and in 44 magnetic insulators of 3d metals it missed by 0.7 eV on average.", "The remaining notes are on the crystal's structure and ground state.", "The magnetic orders were compared without spin–orbit coupling, which is strong on Ir, and can change which is lowest.", "r²SCAN can choose the wrong magnetic order, or give one to a crystal that really has none."], "caution": "Some of these results are doubtful; see the notes after them.", "structure": {"cell": {"a": 9.408, "b": 5.45, "c": 5.49, "beta": 125.09}, "sites": [["Ca", "4i", 0.2491, 0, 0.7332], ["Mg", "2a", 0, 0, 0], ["Ir", "2d", 0, 0.5, 0.5], ["O", "4i", 0.2602, 0, 0.1656], ["O", "8j", 0.0523, 0.2546, 0.3112]], "relaxed_in": "r²SCAN", "starting_structure": "a calculated one from the Alexandria database"}, "values": {"refractive_index_at_long_wavelengths": 2.49, "electronic_permittivity": 6.19, "refractive_index_at_589_nm": 3.29, "refractive_index_at_589_nm_by_polarisation": {"at 25° from c": 3.04, "at 51° from a": 3.22, "at 24° from b": 3.6}, "birefringence_at_long_wavelengths": 0.108, "birefringence_at_589_nm": 0.56, "abbe_number": null, "onset_of_direct_absorption_at_1_per_μm_eV": 2.0, "onset_above_band_gap_eV": 0.4, "onset_of_direct_absorption_at_10_per_μm_eV": 2.21, "direct_absorption_at_589_nm_per_μm": 4.7, "efficiency_of_an_ideal_solar_cell_0.5_μm_thick_by_direct_absorption_percent": 18.2}, "ground_state": {"method": "r²SCAN", "program": "dft", "energy_above_hull_meV_per_atom": 20, "magnetic_order": "antiferromagnetic"}, "notes_on_the_results": {"notes": ["Every transition is moved up by 1.14 eV, which makes the least direct gap 1.84 eV, as in HSE06. The band gap in HSE06 is 1.59 eV, and without phonons nothing is absorbed between the two.", "The transition across r²SCAN's least direct gap is weak: its Kane energy 2|p|²/m is 0.02 eV, as a mean over polarisations. The first transition at that point whose mean Kane energy is 1 eV or more lies 1.04 eV higher.", "Some polarisation reaches 1 per μm at 1.95 eV, and at 2.10 eV all of them do, a spread of 0.15 eV. The first polarisation lies at 53° from a and the last at 22° from a, 74° apart.", "Up to 9 eV, the mean ε₂, smoothed by 0.1 eV, has peaks of 10 at 2.5 eV, 8.5 at 3.7 eV, 1.1 at 5.7 eV and 4.4 at 7.7 eV.", "Light of 589 nm lies above the direct gap, so the index there is the real part of a complex one, which we haven't tested and which can change fast with the wavelength. The mean index doesn't rise from 656 nm to 486, where it is 2.97 and 1.97, so it has no Abbe number.", "Sunlight (AM1.5G) offers 25.7 mA/cm² above the band gap of 1.59 eV, of which a film 500 nm thick on a mirror, with no reflection at its front, absorbs 15.4 by direct transitions. With only the radiative loss of a perfect absorber with that gap, a film's efficiency would be 18.2%. That is as uncertain as the absorption near the edge.", "The shift exceeds the gap that it corrects, so the strength of the absorption near the edge is uncertain. Where that absorption is strong, the index is uncertain too, even at long wavelengths. In a magnet one shift for all transitions is crude, and those within an ion's own shell, which colour many such crystals, are missing. If p, d or f levels of Ir form a band edge, spin–orbit coupling mixes them, which can brighten a weak or forbidden transition, though not one that parity forbids, and can shrink the spread between polarisations.", "HSE06 can hold up moments and open a false gap in a compound of a 4d or 5d metal that is really a metal, as many ruthenates and molybdates are.", "The remaining notes are on the crystal's structure and ground state.", "The crystal's relaxation began in space group R-3 with 10 atoms in the primitive cell, and didn't keep that symmetry.", "The crystal lies 20 meV per atom above another structure of this formula, one from Alexandria in space group P2_1/c.", "Without a U, the gap in r²SCAN of a compound with moments on an open d shell can be several times too narrow."]}, "run_times": {"this_property": ["HSE06 single point with band energies (20 atoms, 32 k-points, bands at 2 k-points, spin-polarised): 65 s on 16 vCPUs (AMD EPYC).", "r²SCAN single point with independent-particle optics, 2 runs (20 atoms, 168 k-points, spin-polarised): 51 s (1 k-point for the optics, 56 empty bands) and 17 min (84 empty bands, k·p interpolation between the k-points) on 16 vCPUs (AMD EPYC).", "Together these used 5.2 vCPU-hours."]}}